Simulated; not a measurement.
{"formula": "LaCeVN4", "space_group": "Cmcm", "property": "band gap", "method": {"name": "HSE06, without phonons or spin–orbit coupling", "program": "dft", "known_error": "In our tests HSE06 closed several narrow gaps, of up to 0.3 eV, and an optical one of 0.75 eV. A zero can also be false where the real crystal has a lower symmetry."}, "notes": ["The calculation keeps the crystal's symmetry, so it could miss a gap that needs orbitals or charges to order, or atoms to pair.", "The remaining notes are on the crystal's structure and ground state.", "r²SCAN leaves the 4f electron of trivalent Ce at the Fermi level, which can make an insulator a metal. A partly filled 4f shell has several states in r²SCAN, and a calculation can end in one that is up to 0.1 eV per atom above the lowest."], "caution": "The crystal's structure or ground state is in some doubt; see the notes after the results.", "structure": {"cell": {"a": 5.384, "b": 12.757, "c": 5.418}, "sites": [["La", "4c", 0, 0.1103, 0.25], ["Ce", "4c", 0, 0.3948, 0.25], ["V", "4c", 0, 0.7701, 0.25], ["N", "4c", 0, 0.5607, 0.25], ["N", "4c", 0, 0.91, 0.25], ["N", "8d", 0.25, 0.25, 0]], "relaxed_in": "r²SCAN", "starting_structure": "a calculated one from the Alexandria database"}, "values": {"band_gap_eV": 0.0}, "ground_state": {"method": "r²SCAN", "program": "dft", "energy_above_hull_meV_per_atom": 35, "band_gap_eV": 0.0, "magnetic_order": "none"}, "notes_on_the_results": {"notes": ["The bands touch, cross or nearly do, so any gap is under 0.05 eV.", "The band edges aren't followed once the gap has closed, so how far the bands overlap or have crossed is unknown.", "The remaining notes are on the crystal's structure and ground state.", "The ground state's bands, in r²SCAN, touch or overlap only slightly, and that functional can close a real gap."]}, "run_times": {"this_property": ["HSE06 single point with band energies (14 atoms, 90 k-points, bands at 10 k-points): 5.5 min on 16 vCPUs (Intel Xeon).", "HSE06 single point (14 atoms, 90 k-points): 80 s on 16 vCPUs (Intel Xeon).", "Together these used 1.8 vCPU-hours."]}}